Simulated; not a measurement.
{"formula": "Ba3B6O11F2", "space_group": "P2_1", "property": "surface energy and band edges", "of": {"face": "(1 0 0)", "terminations": ["2 F, with 2 Ba at 0.48 Å beneath it as cut", "B, with BO2 at 0.14 Å beneath it as cut"]}, "method": {"name": "r²SCAN on a slab", "program": "dft"}, "notes": ["The cut breaks 13.3 Ba–O (2.71 to 3.13 Å), 2.4 Ba–F (2.53 to 2.59 Å) and 2.4 B–O (1.38 to 1.51 Å) bonds per nm², besides 1.2 Ba–O (3.16 Å) contacts, for the two new faces together.", "The slab's two sides differ, so its energy and stress are their means, and any pair of numbers is in the order of the terminations.", "The slab is bare and stoichiometric. A learned potential (PET-OMat) chose its cut.", "The remaining notes are on the crystal's structure and ground state.", "The gap in r²SCAN is typically 20 to 30% too narrow, by our tests."], "caution": "Some of these results are doubtful; see the notes after them.", "values": {"mean_surface_energy_J_per_m2": null, "ionisation_energy_eV": null, "electron_affinity_eV": null}, "structure": {"cell": {"a": 6.571, "b": 8.521, "c": 9.696, "beta": 101.27}, "sites": [["Ba", "2a", 0.0054, 0, 0.2398], ["Ba", "2a", 0.4363, 0.1537, 0.9649], ["Ba", "2a", 0.4383, 0.6465, 0.4578], ["B", "2a", 0.0052, 0.3202, 0.4524], ["B", "2a", 0.0791, 0.6274, 0.1358], ["B", "2a", 0.0821, 0.8528, 0.9338], ["B", "2a", 0.0916, 0.0959, 0.6349], ["B", "2a", 0.289, 0.3818, 0.2026], ["B", "2a", 0.3091, 0.8596, 0.7335], ["O", "2a", 0.0067, 0.6761, 0.2648], ["O", "2a", 0.0538, 0.4765, 0.4483], ["O", "2a", 0.0578, 0.022, 0.9584], ["O", "2a", 0.1164, 0.2917, 0.1582], ["O", "2a", 0.1214, 0.773, 0.0692], ["O", "2a", 0.1415, 0.2207, 0.535], ["O", "2a", 0.1765, 0.7612, 0.6237], ["O", "2a", 0.2618, 0.8214, 0.8687], ["O", "2a", 0.2841, 0.5414, 0.1864], ["O", "2a", 0.2876, 0.0241, 0.6958], ["O", "2a", 0.4704, 0.307, 0.2637], ["F", "2a", 0.3583, 0.4359, 0.8874], ["F", "2a", 0.3675, 0.933, 0.3863]], "relaxed_in": "r²SCAN", "starting_structure": "a measured one from the Crystallography Open Database", "slab": {"atoms": 132, "thickness_A": 19.3, "surface_cell": {"a": 8.52, "b": 9.7, "gamma": 90.0}}}, "ground_state": {"method": "r²SCAN", "program": "dft", "energy_above_hull_meV_per_atom": 0, "magnetic_order": "none"}, "notes_on_the_results": {"notes": ["As cut, the slab has an electric field inside, from a polar cut or from charge that passes between its sides, and it wasn't relaxed. Another termination of this face needn't have one. Such a field tilts a slab's levels, and makes its energy depend on its thickness. So its figures are unreliable, and none is given as a value."], "on_the_method": {"known_error": "None applies, since it gives no value."}}, "run_times": {"this_property": ["The learned potential PET-OMat, first guess at the structure, which DFT may not use (44 atoms): 15 s on 4 vCPUs (AMD EPYC).", "The learned potential PET-OMat, screening and relaxations of candidate slabs, 5 runs: from 3.0 min (at most 128 atoms, 1 face) to 11 min (at most 200 atoms, 8 faces) on 16 vCPUs, summing to 35 min.", "r²SCAN single point, 21 runs: from 10 s (44 atoms, 32 k-points) to 8.4 min (132 atoms, 45 k-points, cell with vacuum) on 16 vCPUs, summing to 27 min.", "r²SCAN relaxation in a fixed cell, 8 runs (cell with vacuum): from 43 s (88 atoms, 4 k-points, 8 steps) to 94 s (132 atoms, 6 k-points, 7 steps) on 16 vCPUs (AMD EPYC), summing to 8.9 min.", "r²SCAN single point with band energies, 4 runs (132 atoms, cell with vacuum): from 2.9 min to 3.7 min (both of those: 6 k-points, bands at 17 k-points) on 16 vCPUs (AMD EPYC), summing to 13 min.", "r²SCAN single point with band energies, 2 runs (44 atoms, bands at 1 k-point): 31 s (12 k-points) and 38 s (16 k-points) on 4 vCPUs (AMD EPYC).", "HSE06 single point with band energies (44 atoms, 12 k-points, bands at 1 k-point): 52 s on 16 vCPUs (AMD EPYC).", "HSE06 single point, 3 runs (88 atoms, 4 k-points, cell with vacuum): 80 s to 1.9 min each on 16 vCPUs (AMD EPYC), summing to 5.0 min.", "Together these used 24 vCPU-hours.", "These runs were for 6 cuts of its faces together."]}}